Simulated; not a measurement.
{"formula": "Tl2O", "space_group": "R-3m", "property": "relaxed structure and ground state", "method": {"name": "r²SCAN+rVV10", "program": "dft", "spin_orbit_shift_from": {"band gap": "r²SCAN+rVV10+SOC", "formation energy": "r²SCAN+rVV10+SOC"}, "in_general": "The crystal is relaxed with density functional theory in a plane-wave PAW code, using r²SCAN+rVV10, with spin. That is r²SCAN, a meta-GGA functional, with the nonlocal rVV10 term for dispersion forces. DFT starts from a learned potential's guess (PET-MAD or PET-OMat) where that lies near the starting structure, and from the starting structure too where the guess goes far. A few collinear magnetic orders are tried wherever a moment survives, and the relaxation keeps the starting symmetry unless such an order lowers it. All this is at 0 K, for perfectly ordered crystals, without zero-point energy, spin–orbit coupling or a Hubbard U."}, "structure": {"cell": {"a": 3.502, "c": 38.315}, "sites": [["Tl", "6c", 0, 0, 0.1225], ["Tl", "6c", 0, 0, 0.2897], ["O", "6c", 0, 0, 0.4165]], "relaxed_in": "r²SCAN+rVV10", "starting_structure": "a measured one from the Crystallography Open Database", "before_relaxation": {"space_group": "R-3m", "cell": {"a": 3.516, "c": 37.84}, "sites": [["Tl", "6c", 0, 0, 0.123], ["Tl", "6c", 0, 0, 0.29], ["O", "6c", 0, 0, 0.417]]}}, "values": {"volume_Å3_per_atom": 22.61, "density_g_per_cm3": 10.4, "formation_energy_eV_per_atom": -0.68, "cohesive_energy_eV_per_atom": 3.2, "band_gap_eV": 0.79, "least_direct_gap_eV": 0.92, "formation_energy_with_spin_orbit_eV_per_atom": -0.602, "band_gap_with_spin_orbit_eV": 0.68, "magnetic_order": "none"}, "measured": ["Measured at an unlisted temperature: a = 3.516 Å and c = 37.840 Å (Sabrowsky, Zeitschrift für anorganische und allgemeine Chemie 381, 266, 1971; COD 1528007). The relaxed volume is 0.5% larger. In the measured cell, the relaxed fractional coordinates put every atom within 0.02 Å of its measured place."], "notes_on_the_results": {"notes": ["Relaxed Tl₂O: space group R-3m, 6 atoms in the primitive cell, 22.61 Å³ per atom, 10.40 g/cm³", "Neighbours: Tl1 has 3 O at 2.52 Å [TlO₃ trigonal pyramid]. Tl2 has 3 O at 2.53 Å [TlO₃ trigonal pyramid]. O has 6 Tl (3 at 2.52 and 3 at 2.53 Å) [OTl₆ octahedron]. The shortest Tl–Tl distance is 3.50 Å.", "The strongest bonds, judged by their lengths, form layers, and the shortest contact between those is Tl–Tl at 3.91 Å.", "Formation energy: −0.680 eV per atom, from hcp Tl (space group P6_3/mmc) and O₂ molecules.", "Magnetism: no moments survive from a start with parallel spins.", "Band gap (r²SCAN+rVV10): 0.79 eV, indirect, from a point near k = (0, 0.44, 1) to the zone-boundary point k = (0.5, 0, 0.5). At their nearest, the two edges' k-points lie 0.28 Å⁻¹ apart. The least direct gap is 0.92 eV, at a point near k = (0, 0.45, 0.54). Here k is in the reciprocal axes of the conventional cell.", "Band gap in r²SCAN+rVV10, with spin–orbit coupling: 0.68 eV, against 0.79 eV without it. With it the least direct gap is 0.81 eV.", "In r²SCAN+rVV10 the coupling raises the formation energy by 0.078 eV per atom, to −0.602."]}, "run_times": {"this_calculation": ["r²SCAN+rVV10 single point, 2 runs (6 atoms): 6 s (98 k-points) and 7 s (100 k-points, spin-polarised) on 4 vCPUs (AMD EPYC).", "r²SCAN+rVV10 relaxation (6 atoms, 128 k-points, 8 steps): 24 s on 4 vCPUs (AMD EPYC).", "r²SCAN+rVV10 relaxation (6 atoms, 289 k-points, 4 steps): 10 s on 16 vCPUs (Intel Xeon).", "r²SCAN+rVV10 single point with band energies, 4 runs (6 atoms, 196 k-points): from 8 s (bands at 26 k-points) to 12 s (bands at 112 k-points) on 4 vCPUs (AMD EPYC), summing to 39 s.", "r²SCAN+rVV10+SOC single point with band energies (6 atoms, 98 k-points, bands at 10 k-points): 10 s on 4 vCPUs (AMD EPYC).", "r²SCAN+rVV10+SOC single point with band energies (6 atoms, 98 k-points, with a search for the band edges over many further k-points): 17 s on 16 vCPUs (Intel Xeon).", "Together these used 13 vCPU-minutes."]}}